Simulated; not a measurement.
{"formula": "Sr2Pt3AuAs4", "space_group": "P-4m2", "property": "vacancy", "of": {"defect": "Au vacancy", "charge": 0}, "method": {"name": "r²SCAN supercell, relaxed in a fixed cell", "program": "dft", "known_error": "In 25 pure metals the vacancy's energy was 0.3 eV from the measured one on average and up to 1.1 eV off; no alloy or metallic compound was checked, and of magnetic compounds only two oxides, whose O vacancies were 0.3 and 0.9 eV too high."}, "notes": ["The values leave out spin–orbit coupling."], "structure": {"cell": {"a": 4.495, "c": 10.112}, "sites": [["Sr", "2g", 0, 0.5, 0.2512], ["Pt", "1a", 0, 0, 0], ["Pt", "2g", 0, 0.5, 0.6148], ["Au", "1b", 0.5, 0.5, 0], ["As", "1c", 0.5, 0.5, 0.5], ["As", "1d", 0, 0, 0.5], ["As", "2g", 0, 0.5, 0.8605]], "relaxed_in": "r²SCAN", "starting_structure": "a calculated one from the Alexandria database"}, "values": {"formation_energy_with_its_atom_put_in_its_element_eV": null, "element_as": null, "change_of_net_moment_muB": null}, "ground_state": {"method": "r²SCAN", "program": "dft", "energy_above_hull_meV_per_atom": 107, "magnetic_order": "none"}, "notes_on_the_results": {"notes": ["Its energy isn't settled. The crystal itself has a lower form, into which the defect lets it relax. With the atom put back, the supercell of 50 atoms relaxes to 7 meV per atom under the crystal, or 0.34 eV in all. There Pt has moved furthest, by 0.57 Å, and to within 0.1 Å the space group is P-4. In a metal, so small a gain may come from the sampling of k-points. In a supercell of 50 atoms that repeats every 10.1 Å, the calculation gave 0.01 eV for the vacancy, against fcc Au (space group Fm-3m). The vacancy is set against the supercell relaxed without it, which lies 0.34 eV under the undistorted crystal. A lone vacancy's energy in this crystal may be very different, so nothing here counts as a value. A learned potential (PET-OMat) gave DFT its first guess."]}, "run_times": {"this_property": ["The learned potential PET-OMat, relaxations of a supercell with a vacancy (49 atoms, 1 defect position): 36 s on 16 vCPUs (Intel Xeon).", "r²SCAN relaxation in a fixed cell, 3 runs (3×3×3 k-mesh): from 46 s (50 atoms, 8 steps) to 2.3 min (49 atoms, 9 steps) on 16 vCPUs, summing to 4.7 min.", "r²SCAN single point, 7 runs: from 29 s (49 atoms, 3×3×3 k-mesh) to 99 s (50 atoms, 128 k-points) on 16 vCPUs, summing to 7.9 min.", "r²SCAN single point, 2 runs (10 atoms): 18 s (135 k-points) and 51 s (640 k-points) on 4 vCPUs (Intel Xeon).", "Together these used 3.6 vCPU-hours.", "Its runs, timed or not, include those on the perfect crystal, but not any shared ones behind its element's energy."]}}